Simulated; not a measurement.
{"formula": "LiEu2", "space_group": "I4/mmm", "property": "magnetic ground state among collinear orders", "method": {"name": "r²SCAN", "program": "dft", "known_error": "On compounds whose moments are Eu's in our tests, it told rightly whether a magnet has a net moment or is an antiferromagnet in 40 of 65, gave a net moment to 25 of the 51 antiferromagnets, and gave moments to all 6 that have no magnetic order. Its competing phases and elements may have used any of our builds. Put on one zero, their energies agreed within 0.13 meV per atom in nine of ten, but about one magnetic run in fifty ended in another state."}, "notes": ["The moments are spins alone, and a site's is that within a sphere whose radius is about 0.4 of its atom's shortest bond.", "r²SCAN puts Eu's filled 4f levels too high, which narrows the gap of a compound of divalent Eu or closes it, and its volume can be 5% too small.", "r²SCAN can choose the wrong magnetic order in a metal."], "caution": "Some of these results are doubtful; see the notes after them.", "structure": {"cell": {"a": 4.026, "c": 13.273}, "sites": [["Li", "2a", 0, 0, 0], ["Eu", "4e", 0, 0, 0.3428]], "relaxed_in": "r²SCAN", "starting_structure": "a calculated one from the Alexandria database"}, "values": {"magnetic_order": "antiferromagnetic", "kind_of_order_is_decided_in_this_method": true, "net_moment_μB_per_formula_unit": 0.0, "site_moments_μB": {"Eu": [7.28, -7.28]}, "list_of_orders": [{"order": "the ground state's order (spins opposed in none of the Eu–Eu pairs at 3.80 Å, none at 3.96 Å and all at 4.28 Å)", "energy_meV_per_magnetic_atom": -25}, {"order": "parallel spins", "energy_meV_per_magnetic_atom": 0}, {"order": "spins opposed in half of the Eu–Eu pairs at 3.80 Å, half at 3.96 Å and none at 4.28 Å", "energy_meV_per_magnetic_atom": 72}, {"order": "spins opposed in half of the Eu–Eu pairs at 3.80 Å, half at 3.96 Å and all at 4.28 Å", "energy_meV_per_magnetic_atom": 79}, {"order": "spins opposed in all of the Eu–Eu pairs at 3.80 Å, none at 3.96 Å and none at 4.28 Å", "energy_meV_per_magnetic_atom": 152}]}, "ground_state": {"method": "r²SCAN", "program": "dft", "energy_above_hull_meV_per_atom": 9}, "notes_on_the_results": {"notes": ["By their coarse meshes of k-points, the list's energies can be several meV off.", "Spins are parallel out to 4.03 Å, and opposed in all of the Eu–Eu pairs at 4.17 Å and in none at 5.69 Å. The spins form (001) layers 2.5 to 4.2 Å apart, two up and two down.", "This is the lowest state found from eight collinear starts. The list's distances and energies, per Eu, are from rougher runs with fewer k-points, on the structure relaxed from parallel spins. With the two compared states relaxed and with the full k-points, this state lies 30 meV per Eu below parallel spins. The list leaves out further states, from +162 up."]}}